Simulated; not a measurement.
{"formula": "RbHgInI4", "space_group": "C2/m", "property": "Bader charges", "method": {"name": "r²SCAN+rVV10, with Bader's analysis of the density", "program": "our DFT code", "known_error": "In our tests on over 100 crystals, our DFT code's and VASP's mean charges of an element differed by 0.01 e in the median, and by about 0.3 e at most, in perchlorates, where our DFT code's match a calculation with all the electrons."}, "notes": ["A Bader charge is not an oxidation state: in a salt it's usually smaller, and in an alloy it also counts how the atoms share the space.", "Our own script averages the atoms' charges, and gives any maximum of the density on a bond between two like atoms of a non-metal or metalloid to those atoms.", "The values leave out spin–orbit coupling.", "The remaining notes are on the crystal's structure and ground state.", "The gap of a halide in r²SCAN+rVV10 is typically 25 to 35% too narrow, by our tests."], "caution": "The crystal's structure or ground state is in some doubt; see the notes after the results.", "values": {"mean_charges_e": {"Rb": 0.85, "Hg": 0.0, "In": 1.11, "I": -0.49}, "mean_basin_volumes_Å3": {"Rb": 31.8, "Hg": 44.3, "In": 21.9, "I": 54.3}}, "structure": {"cell": {"a": 18.167, "b": 8.214, "c": 8.943, "beta": 107.99}, "sites": [["Rb", "4i", 0.2028, 0, 0.2319], ["Hg", "4i", 0.4899, 0, 0.1773], ["In", "4i", 0.1533, 0, 0.6902], ["I", "4i", 0.0501, 0, 0.8547], ["I", "4i", 0.3, 0, 0.9042], ["I", "8j", 0.1288, 0.267, 0.4996]], "relaxed_in": "r²SCAN+rVV10", "starting_structure": "a calculated one from the Alexandria database"}, "ground_state": {"method": "r²SCAN+rVV10", "program": "our DFT code", "energy_above_hull_meV_per_atom": 64, "magnetic_order": "none"}, "notes_on_the_results": {"notes": ["The remaining notes are on the crystal's structure and ground state.", "The crystal's strongest bonds, judged by their lengths, formed layers before its relaxation, and now form a three-dimensional network."]}, "run_times": {"this_property": ["Our DFT code, r²SCAN+rVV10 single point with Bader charges (14 atoms, 60 k-points): 25 s on 16 vCPUs (Intel Xeon)."]}}